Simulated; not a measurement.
{"formula": "K10Po4Se", "space_group": "I4/m", "property": "Bader charges", "method": {"name": "r²SCAN+rVV10, with Bader's analysis of the density", "program": "our DFT code", "known_error": "In our tests on over 100 crystals, our DFT code's and VASP's mean charges of an element differed by 0.01 e in the median, and by about 0.3 e at most, in perchlorates, where our DFT code's match a calculation with all the electrons."}, "notes": ["A Bader charge is not an oxidation state: in a salt it's usually smaller, and in an alloy it also counts how the atoms share the space.", "Our own script averages the atoms' charges, and gives any maximum of the density on a bond between two like atoms of a non-metal or metalloid to those atoms.", "The values leave out spin–orbit coupling.", "The remaining notes are on the crystal's structure and ground state.", "Nearly all the compounds of Po from which the hull is built are copies of like elements' compounds, so a missing competing phase is likelier than usual.", "Without spin–orbit coupling, the gap in r²SCAN+rVV10 of a compound of Pb, Bi or Po can be far wider than the real one, as it is in PbTe and Bi₂Te₃.", "With spin–orbit coupling a gap in r²SCAN+rVV10 is usually too narrow, so it needn't be nearer the real one than the gap without."], "structure": {"cell": {"a": 12.893, "c": 8.167}, "sites": [["K", "4d", 0, 0.5, 0.25], ["K", "16i", 0.0962, 0.1919, 0.239], ["Po", "8h", 0.2027, 0.3992, 0], ["Se", "2a", 0, 0, 0]], "relaxed_in": "r²SCAN+rVV10", "starting_structure": "a guess, made by putting other elements into another crystal's structure, with its cell estimated from like compounds, by learned potentials and a fit to DFT's volumes"}, "values": {"mean_charges_e": {"K": 0.77, "Po": -1.52, "Se": -1.57}, "mean_basin_volumes_Å3": {"K": 26.0, "Po": 77.3, "Se": 59.0}}, "ground_state": {"method": "r²SCAN+rVV10", "program": "our DFT code", "energy_above_hull_meV_per_atom": 11, "magnetic_order": "none"}, "notes_on_the_results": {"notes": ["The basins leave out 8% of the cell, where the density is under 0.001 electrons per bohr³."]}, "run_times": {"this_property": ["Our DFT code, r²SCAN+rVV10 single point with Bader charges (15 atoms, 81 k-points): 42 s on 16 vCPUs (Intel Xeon)."]}}